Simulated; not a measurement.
{"property": "adsorption energy", "adsorbate": "ZrCp(NMe2)3", "adsorbate_name": "(cyclopentadienyl)tris(dimethylamido)zirconium", "adsorbate_formula": "C11H23N3Zr", "surface": "bare Ta(110)", "series": ["Adsorption of compounds of Zr on bare Ta(110), changing the ligands", "Adsorption of ZrCp(NMe2)3 on the close-packed faces of bare metals, changing the metal"], "definition": "The energy of the slab with one adsorbate, less those of the relaxed clean slab and the free adsorbate, so that a negative one means binding. It has no zero-point, thermal or spin–orbit term.", "method": "Plane-wave PAW DFT, with a dipole correction and Gaussian smearing of 0.2 eV, extrapolated to none. r²SCAN+rVV10 relaxed the slabs at a cutoff of 570 eV with a shifted 3×3 mesh. rev-vdW-DF2 and vdW-DF2 each relaxed the lowest structure and its references again, with no search of its own (so a looser form may be lower in it) and with the slab scaled to its own lattice, at 510 eV (570 for vdW-DF2). The free adsorbate is in a box, at Γ with 0.01 eV of smearing, relaxed from a conformer that the learned potential OrbMol chose. The DFT code's cutoffs are the middle of a smooth edge, and its single points have its search for lower electronic states. The slab's runs have no spin.", "slab": "The slab was cut from the bulk crystal, with 4 atomic layers. The lowest 2 are held at the bulk's places. Its cell has 64 Ta, and one adsorbate on one side, which is 0.81 per nm².", "search": "The learned potential PET-MAD with D3 and another learned potential proposed poses from 240 starts and 48 further moves. DFT took a few steps in 17 trials, and went on to relax 6. The search was for the whole molecule, and didn't look for its reactions, whose products may lie much lower. A further search with PET-MAD, from 80 more starts, let the molecule's ligands slip on its metal, and DFT's trials include its best whole poses. Starts were put in contact, so a barrier may lie between the gas and a structure here.", "known_errors": "Against 16 measured energies of NH₃ and small organic molecules on Cu, Ag, Au and Pt, r²SCAN+rVV10 failed our check. It missed them by 0.22 eV on average (31% of their mean), always binding too strongly, and changes between like cases by 0.22 eV (42%). The other methods' errors in the energies were 11% in rev-vdW-DF2, 34% in vdW-DF2 and 55% in RPBE (4 cases). None of those adsorbates had Zr. Against the RPA on its own structures, on Cu, Ru, Mo and TiN, r²SCAN+rVV10 bound molecules more strongly by 0.42 eV on average (44%, in 38 cases), and atoms and radicals by 0.45 eV (12%, in 17). rev-vdW-DF2 did so by 21% and 13%. In 70 random cases, two searches that were at least as thorough as this one differed by over 0.05 eV in five (by up to 1.2 eV, or about 50%), and in a sixth only one of them found a minimum with the molecule whole. So a lower structure is missed in a few per cent or more. In 25 cases, 1.3 to 2 times the area moved the energy by 0.02 eV on average (1%), and 0.19 at most. On ten metallic faces two more held layers moved CO's and O's energies by 0.06 eV on average (2%), and by 0.13 at most.", "notes": ["A ligand has slipped or loosened, so that 1 of the molecule's 5 Zr–C bonds are still near a normal length."], "doubts": ["Some of these results are doubtful; see the notes after them."], "adsorption_energy_eV": {"r²SCAN+rVV10": -4.71, "rev-vdW-DF2": -3.88, "vdW-DF2": -1.58}, "agreement": "The 3 functionals agree on the sign. They span 3.13 eV, or 66% of r²SCAN+rVV10's value.", "lower_product_from_another_start": {"about": "So in r²SCAN+rVV10 the whole adsorbate is at best metastable. The barrier to this wasn't calculated and may be high, and other products may lie lower.", "binding": "It is split into C11H22N3Zr (bonded to the surface's Ta) and H (bonded to the surface's Ta). Within the adsorbate 2 C–H bonds opened and 1 Zr–C and 1 Zr–H bonds formed.", "energy_from_the_same_zero_eV": {"r²SCAN+rVV10": -5.84, "rev-vdW-DF2": -4.87, "vdW-DF2": null}, "why_null": {"vdW-DF2": "It didn't keep this form in that functional. It is split into C11H21N3Zr (bonded to the surface's Ta) and 2 × H (bonded to the surface's Ta). Within the adsorbate 2 C–H bonds opened."}}, "in_r²SCAN+rVV10": {"geometry": {"about": "A bond here is a distance within 0.4 Å of the sum of two covalent radii, or 0.3 Å with H.", "binding": "Its Zr is bonded to 1 Ta of the surface; 1 of its C is bonded to 1 Ta of the surface; 4 of its C are each bonded to 2 Ta of the surface; 2 of its N are each bonded to 1 Ta of the surface. Within the adsorbate 4 Zr–C bonds opened and 1 Zr–H bond formed.", "bonds_to_the_surface": {"adsorbate Zr (which had bonds to 5 C and 3 N) to surface Ta": {"ang": [3.01], "bond_index_ICOBI": [0.39]}, "adsorbate C (which had bonds to 2 C, 1 H and 1 Zr) to surface Ta": {"ang": [2.19, 2.25, 2.25, 2.33, 2.33, 2.41, 2.41, 2.5, 2.5], "bond_index_ICOBI": [0.46, 0.42, 0.42, 0.36, 0.36, 0.36, 0.36, 0.28, 0.28]}, "adsorbate N (which had bonds to 2 C and 1 Zr) to surface Ta": {"ang": [2.27, 2.28], "bond_index_ICOBI": [0.45, 0.45]}}, "height_of_its_lowest_C_over_the_outermost_Ta_ang": 1.89, "its_most_changed_bonds_free_and_adsorbed_ang": {"Zr–C": [[2.561, 4.859], [2.588, 4.854], [2.536, 3.534], [2.585, 3.523]], "C–C": [[1.417, 1.549], [1.418, 1.549], [1.409, 1.5], [1.411, 1.498]], "Zr–N": [[2.061, 2.19], [2.061, 2.187], [2.073, 2.099]]}, "largest_move_in_the_slab_but_for_H_ang": {"Ta": 0.36}, "shortest_distance_to_its_periodic_images_ang": 2.54}, "parts_of_the_energy_eV": {"straining_the_slab": 1.17, "straining_the_adsorbate": 7.41, "between_its_periodic_images_without_the_slab": -0.03, "joining_the_two_in_those_shapes": -13.26}, "rVV10's_term_within_the_whole_eV": -1.36, "bader_charges_e": {"net_on_the_adsorbate's_atoms": -2.17, "at_its_closest_bonds_before_and_after": {"adsorbate Zr (which had bonds to 5 C and 3 N)": [2.31, 2.01], "adsorbate N (which had bonds to 2 C and 1 Zr)": [-1.24, -1.27], "adsorbate C (which had bonds to 2 C, 1 H and 1 Zr)": [-0.14, -0.49], "surface Ta": [-0.13, 0.49]}}, "dipole_of_the_free_adsorbate_debye": 0.41, "work_function_clean_and_covered_eV": [4.98, 3.12], "d_band_centre_of_the_clean_site_from_the_fermi_level_eV": {"Ta": 1.24}, "other_relaxed_structures": [{"binding": "3 of its N are each bonded to 1 Ta of the surface; 1 of its H is bonded to 1 Ta of the surface.", "closest_bonds": ["adsorbate N (which had bonds to 2 C and 1 Zr) to surface Ta, 2.23 Å", "adsorbate N (which had bonds to 2 C and 1 Zr) to surface Ta, 2.23 Å"], "energy_from_the_same_zero_eV": -3.5}, {"binding": "1 of its C is bonded to 1 Ta of the surface; 4 of its C are each bonded to 2 Ta of the surface.", "closest_bonds": ["adsorbate C (which had bonds to 2 C, 1 H and 1 Zr) to surface Ta, 2.21 Å", "adsorbate C (which had bonds to 2 C, 1 H and 1 Zr) to surface Ta, 2.32 Å"], "energy_from_the_same_zero_eV": -2.99}], "structure": {"about": "In Å, from the slab's nearest atom, with z along the outward normal.", "cell_ang": [[11.41, 0.0, 0.0], [-3.803, 10.757, 0.0], [0.0, 0.0, 31.0]], "adsorbate": ["Zr -1.40 1.01 2.46", "C 2.88 -1.12 1.59", "C 1.89 0.08 1.63", "C 0.55 -0.39 2.09", "C 0.56 -1.81 1.62", "C 2.01 -2.34 1.59", "H 3.65 -1.08 2.36", "H 2.29 0.96 2.14", "H 0.35 -0.25 3.17", "H -0.14 -2.48 2.13", "H 2.23 -3.08 2.36", "C -1.85 4.13 2.73", "N -0.94 3.12 2.15", "C 0.39 3.38 2.73", "H -1.73 4.18 3.82", "H -1.61 5.13 2.33", "H -2.89 3.91 2.48", "H 0.35 3.33 3.83", "H 0.77 4.36 2.43", "H 1.12 2.64 2.38", "C -2.29 1.64 5.10", "N -1.18 0.90 4.55", "C -0.33 0.40 5.60", "H -2.94 1.01 5.74", "H -1.96 2.50 5.71", "H -2.94 2.05 4.31", "H 0.08 1.21 6.22", "H -0.87 -0.28 6.27", "H 0.52 -0.15 5.18", "C -4.51 0.37 2.73", "N -3.25 -0.13 2.17", "C -3.02 -1.46 2.77", "H -4.52 0.26 3.82", "H -5.36 -0.20 2.33", "H -4.66 1.42 2.47", "H -3.01 -1.40 3.86", "H -3.81 -2.17 2.46", "H -2.07 -1.88 2.43"], "nearest_atoms_of_the_slab": ["Ta 0.00 0.00 0.00", "Ta 0.85 -2.81 -0.38", "Ta 2.93 0.14 -0.38", "Ta -1.06 2.73 -0.08", "Ta -2.92 0.09 -0.07", "Ta 3.65 -2.58 -0.17", "Ta -1.92 5.37 -0.39", "Ta -5.70 0.02 -0.39", "Ta 1.82 2.77 -0.37", "Ta -2.01 -2.64 -0.37", "Ta 0.97 5.45 -0.39", "Ta -4.81 -2.73 -0.38", "Ta -3.88 2.74 -0.39", "Ta -6.74 2.71 -0.38", "Ta -4.80 5.45 -0.38"]}}, "as_the_other_functionals_relaxed_it": {"rev-vdW-DF2": {"lattice_longer_by_percent": 0.2, "bond_from_its_Zr_to_Ta_ang": 3.01}, "vdW-DF2": {"lattice_longer_by_percent": 2.7, "bond_from_its_Zr_to_Ta_ang": 3.07}}, "orbital_levels_from_the_vacuum_eV": {"about": "An empty level within 1.2 eV of the vacuum is left out.", "r²SCAN+rVV10": {"free_adsorbate": {"highest_filled": -4.51}}}, "notes_on_the_results": {"doubts": ["It counts as whole, but has 4 Zr–C bonds stretched by over 18%, and so has gone part of the way to a reaction."]}, "runs_below": "They are those on the slab with its adsorbate, and any that ran out of memory. The references' had like inputs, and are left out with their warnings. The first steps were stopped after six on purpose, which the DFT code can call a failure.", "run_times": ["run in the DFT code that needed more memory, 20 runs: 65 to 1,289 s each on 8 vCPUs (AMD EPYC, Intel Xeon).", "relaxations with a learned potential, and not DFT (102 atoms): 47 s on one shared H100.", "search for poses with the learned potential PET-MAD-S 1.6.0 and D3, 2 runs (102 atoms): 1,637 to 1,751 s each on 16 vCPUs (AMD EPYC).", "r²SCAN+rVV10 first steps from several poses in the DFT code, 5 runs (102 atoms): 2,102 to 3,954 s each on 16 vCPUs (AMD EPYC, Intel Xeon).", "r²SCAN+rVV10 relaxation, 6 runs (102 atoms): 1,437 to 2,396 s each on 16 vCPUs (AMD EPYC, Intel Xeon).", "run in the DFT code that needed more memory: 668 s on 16 vCPUs (AMD EPYC).", "r²SCAN+rVV10 single point (102 atoms): 537 s on 32 vCPUs (AMD EPYC).", "r²SCAN+rVV10 single point, 3 runs (102 atoms): 493 to 1,298 s each on 16 vCPUs (AMD EPYC, Intel Xeon).", "rev-vdW-DF2 relaxation, 2 runs (102 atoms): 834 to 1,106 s each on 16 vCPUs (AMD EPYC, Intel Xeon).", "rev-vdW-DF2 single point, 2 runs (102 atoms): 140 to 148 s each on 16 vCPUs (AMD EPYC, Intel Xeon).", "vdW-DF2 relaxation, 2 runs (102 atoms): 1,057 to 3,270 s each on 16 vCPUs (Intel Xeon).", "vdW-DF2 single point, 2 runs (102 atoms): 250 to 369 s each on 16 vCPUs (AMD EPYC, Intel Xeon)."]}